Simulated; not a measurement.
{"formula": "Pd4CuSb2", "space_group": "P4/mmm", "property": "optical response and colour of a metal", "method": {"name": "r²SCAN", "program": "dft", "known_error": "In our tests on 21 metals, its reflectance near 633 nm missed the measured one by 4 percentage points in the median, but by 19 to 28 in copper, TiN and AuAl₂, and in an earlier test by 38 in VN."}, "notes": ["The spectrum is that of independent particles, without local fields or spin–orbit coupling. The free electrons' damping isn't calculated, but taken as 0.1 eV. The transitions between bands are smeared by 0.1 eV, and their lifetimes, which would smooth peaks and dips, are left out.", "A reflectance is a flat surface's at normal incidence, and the colour is that of its mirror reflection in daylight. They and ε are means over polarisations. The film is free-standing and has that mean ε, and the sunlight is AM1.5G. The sphere is far smaller than the wavelength, and a value for a range is a mean over photon energy. The dip is the lowest clear local minimum from 390 to 750 nm, and its place is only rough.", "The lowest plasmon is taken as the first energy at which ε₁ rises through zero with an ε₂ under 2, or under 5 if that zero is sharp. The strongest peak of energy loss can lie far higher. Over 8 eV ε₁ often grazes zero, so the plasmon can be many eV wide, and another zero could have counted. Its energy hasn't been tested against measurement."], "values": {"unscreened_plasma_energy_of_free_electrons_eV": 6.61, "least_unscreened_plasma_energy_over_polarisations_eV": 6.09, "polarisation_of_plasmon_and_onset": "across c", "lowest_plasmon_eV": 12.88, "interband_onset_eV": null, "reflectance_percent": {"450 nm": 29, "550 nm": 42, "633 nm": 57, "650 nm": 59}, "permittivity_at_633_nm": {"ε1": -5.1, "ε2": 6.4}, "dip_in_reflectance": {"wavelength_nm": 450, "reflectance_percent": 29}, "interband_ε2": {"0.5 eV": 65, "0.75 eV": 18, "1 eV": 8.3, "1.25 eV": 4.8, "1.5 eV": 3.5, "2 eV": 5.7, "3 eV": 8.0, "5 eV": 7.4}, "plasmonic_quality_−ε1/ε2_at_633_nm": 0.8, "colour_CIELAB": {"L*": 72, "a*": 8, "b*": 18, "C*": 19}, "sunlight_absorbed_by_an_opaque_piece_percent": 33, "daylight_through_a_10_nm_film_percent": 54, "width_of_hyperbolic_range_eV": 0.0, "absorption_of_a_small_sphere_in_water_um2_per_um3": {"400 to 700 nm": 30, "700 to 1350 nm": 4.9}, "mean_interband_ε2_from_800_to_2500_nm": 14}, "structure": {"cell": {"a": 4.439, "c": 6.167}, "sites": [["Pd", "4i", 0, 0.5, 0.2486], ["Cu", "1a", 0, 0, 0], ["Sb", "1b", 0, 0, 0.5], ["Sb", "1c", 0.5, 0.5, 0]], "relaxed_in": "r²SCAN", "starting_structure": "a calculated one from the Alexandria database"}, "ground_state": {"method": "r²SCAN", "program": "dft", "energy_above_hull_meV_per_atom": 59, "magnetic_order": "none"}, "notes_on_the_results": {"notes": ["The free electrons' plasma energy is 6.61 eV (6.9 across c and 6.1 along c). The plasmon is given for light polarised across c, where the crystal conducts best. That polarisation's ε₁ first rises through zero at 2.49 eV, but with an ε₂ of 5.7 that is too damped to count as a plasmon. The lowest zero that is sharp, or has little loss, is the plasmon at 12.88 eV.", "Up to 8 eV, the mean ε₂ of the transitions between bands has local peaks of 9.3 at 3.3 eV and 6.0 at 6.6 eV. For light polarised across c, the ε₂ of the transitions between bands is already over 1 at 0.3 eV, the lowest energy that is looked at, so no onset is given. A clear window, in which it stays under 1 just above the plasmon, is looked for only where the plasmon lies under 5 eV.", "Between 0.5 and 5 eV, a small sphere of it in water absorbs with its most prominent peak at 2.16 eV, where its cross-section for each volume is 39 μm² per μm³ and ε is −2.8 + 5.6i. By 5 eV that cross-section has risen further, to 60. The sphere's plasmon needs ε₁ near −3.5 and a small ε₂.", "From 6.52 eV to 6.93 eV, ε₁ is negative for one polarisation and positive for another, and that is the widest of several such stretches. But to count as hyperbolic it has to be larger in size than ε₂ in both, and no such range is 0.05 eV wide. Within that stretch it comes nearest at 6.70 eV, where ε is 0.56 + 5.8i across c and −0.51 + 5.5i along c."]}, "run_times": {"this_property": ["r²SCAN single point with independent-particle optics (7 atoms, 490 k-points, 245-point k-mesh for the optics, 120 bands, k·p interpolation between the k-points): 49 s on 4 vCPUs (AMD EPYC)."]}}